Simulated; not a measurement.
{"formula": "C14H22O8P2S2", "space_group": "P-1", "property": "electric field gradients and quadrupole couplings", "method": {"name": "r²SCAN+rVV10", "program": "dft", "known_error": "In our tests on 74 crystals, 83 quadrupole couplings of various elements lay typically 10% from the measured ones, and within 25% four times in five, though small ones can be far off."}, "notes": ["The gradients are for atoms at rest. Vzz is the tensor's principal value of largest size. A coupling is the size of eQVzz/h, for the isotope's tabulated quadrupole moment Q (Stone, IAEA, INDC(NDS)-0833, 2021). A site's number counts its element's sites in the structure's order.", "Our tests had no ²H. Where water or a CH₃, NH₃ or NH₄ group turns, a measured coupling is an average, and can be far smaller.", "The remaining notes are on the crystal's structure and ground state.", "In a crystal of molecules, the gap in r²SCAN+rVV10 was typically 35 to 45% narrower than by G₀W₀ in our tests."], "caution": "Some of these results are doubtful; see the notes after them.", "structure": {"cell": {"a": 6.693, "b": 8.678, "c": 8.713, "alpha": 73.9, "beta": 72.38, "gamma": 76.18}, "sites": [["C", "2i", 0.0293, 0.0468, 0.0434], ["C", "2i", 0.107, 0.9293, 0.8005], ["C", "2i", 0.2182, 0.114, 0.9708], ["C", "2i", 0.2368, 0.6516, 0.171], ["C", "2i", 0.2919, -0.0054, 0.737], ["C", "2i", 0.3019, 0.4173, 0.4392], ["C", "2i", 0.3469, 0.0876, 0.8215], ["H", "2i", 0.0892, 0.6153, 0.1771], ["H", "2i", 0.2033, -0.0003, 0.4044], ["H", "2i", 0.1512, 0.38, 0.4554], ["H", "2i", 0.1783, 0.5683, 0.7894], ["H", "2i", 0.2124, 0.7289, 0.2571], ["H", "2i", 0.2616, 0.1886, 0.0324], ["H", "2i", 0.3074, 0.7119, 0.045], ["H", "2i", 0.2809, 0.5218, 0.4924], ["H", "2i", 0.3952, 0.9738, 0.6196], ["H", "2i", 0.4106, 0.3156, 0.4916], ["H", "2i", 0.4898, 0.1411, 0.7672], ["P", "2i", 0.0473, 0.8172, 0.6797], ["O", "2i", 0.0316, 0.64, 0.7803], ["O", "2i", 0.1863, 0.1157, 0.3352], ["O", "2i", 0.2101, 0.828, 0.5164], ["O", "2i", 0.3805, 0.4602, 0.7902], ["S", "2i", 0.4226, 0.4726, 0.2225]], "relaxed_in": "r²SCAN+rVV10", "starting_structure": "a measured one from the Crystallography Open Database"}, "values": {"sites": {"C1": {"Vzz_1e21_V_per_m2": 2.65, "asymmetry": 0.23}, "C2": {"Vzz_1e21_V_per_m2": 2.01, "asymmetry": 0.56}, "C3": {"Vzz_1e21_V_per_m2": 3.42, "asymmetry": 0.25}, "C4": {"Vzz_1e21_V_per_m2": 2.36, "asymmetry": 0.06}, "C5": {"Vzz_1e21_V_per_m2": 3.48, "asymmetry": 0.04}, "C6": {"Vzz_1e21_V_per_m2": 2.33, "asymmetry": 0.14}, "C7": {"Vzz_1e21_V_per_m2": 3.22, "asymmetry": 0.15}, "H1": {"Vzz_1e21_V_per_m2": 2.77, "asymmetry": 0.02, "isotope": "2H", "quadrupole_coupling_size_MHz": 0.192, "highest_NQR_line_MHz": 0.145}, "H2": {"Vzz_1e21_V_per_m2": 2.16, "asymmetry": 0.14, "isotope": "2H", "quadrupole_coupling_size_MHz": 0.149, "highest_NQR_line_MHz": 0.117}, "H3": {"Vzz_1e21_V_per_m2": 2.82, "asymmetry": 0.03, "isotope": "2H", "quadrupole_coupling_size_MHz": 0.195, "highest_NQR_line_MHz": 0.148}, "H4": {"Vzz_1e21_V_per_m2": 1.71, "asymmetry": 0.19, "isotope": "2H", "quadrupole_coupling_size_MHz": 0.118, "highest_NQR_line_MHz": 0.094}, "H5": {"Vzz_1e21_V_per_m2": 2.7, "asymmetry": 0.03, "isotope": "2H", "quadrupole_coupling_size_MHz": 0.187, "highest_NQR_line_MHz": 0.142}, "H6": {"Vzz_1e21_V_per_m2": 2.84, "asymmetry": 0.09, "isotope": "2H", "quadrupole_coupling_size_MHz": 0.196, "highest_NQR_line_MHz": 0.151}, "H7": {"Vzz_1e21_V_per_m2": 2.77, "asymmetry": 0.04, "isotope": "2H", "quadrupole_coupling_size_MHz": 0.192, "highest_NQR_line_MHz": 0.146}, "H8": {"Vzz_1e21_V_per_m2": 2.72, "asymmetry": 0.03, "isotope": "2H", "quadrupole_coupling_size_MHz": 0.188, "highest_NQR_line_MHz": 0.142}, "H9": {"Vzz_1e21_V_per_m2": 2.91, "asymmetry": 0.05, "isotope": "2H", "quadrupole_coupling_size_MHz": 0.201, "highest_NQR_line_MHz": 0.153}, "H10": {"Vzz_1e21_V_per_m2": 2.74, "asymmetry": 0.04, "isotope": "2H", "quadrupole_coupling_size_MHz": 0.189, "highest_NQR_line_MHz": 0.144}, "H11": {"Vzz_1e21_V_per_m2": 2.9, "asymmetry": 0.06, "isotope": "2H", "quadrupole_coupling_size_MHz": 0.2, "highest_NQR_line_MHz": 0.153}, "P": {"Vzz_1e21_V_per_m2": -3.04, "asymmetry": 0.61}, "O1": {"Vzz_1e21_V_per_m2": 10.3, "asymmetry": 0.78, "Vzz_axis": "at 39° to the line to its nearest atom, an H", "isotope": "17O", "quadrupole_coupling_size_MHz": 6.4, "highest_NQR_line_MHz": 1.76}, "O2": {"Vzz_1e21_V_per_m2": 10.8, "asymmetry": 0.83, "Vzz_axis": "at 37° to the line to its nearest atom, an H", "isotope": "17O", "quadrupole_coupling_size_MHz": 6.69, "highest_NQR_line_MHz": 1.82}, "O3": {"Vzz_1e21_V_per_m2": 7.24, "asymmetry": 0.39, "Vzz_axis": "towards a neighbouring P", "isotope": "17O", "quadrupole_coupling_size_MHz": 4.48, "highest_NQR_line_MHz": 1.31}, "O4": {"Vzz_1e21_V_per_m2": 16.9, "asymmetry": 0.23, "Vzz_axis": "towards a neighbouring S", "isotope": "17O", "quadrupole_coupling_size_MHz": 10.5, "highest_NQR_line_MHz": 3.11}, "S": {"Vzz_1e21_V_per_m2": -20.2, "asymmetry": 0.41, "isotope": "33S", "quadrupole_coupling_size_MHz": 33.8, "highest_NQR_line_MHz": 17.4}}}, "ground_state": {"method": "r²SCAN+rVV10", "program": "dft", "energy_above_hull_meV_per_atom": 136, "magnetic_order": "none"}, "notes_on_the_results": {"notes": ["By Löwdin's projections, O1's p orbital along the axis of Vzz holds 1.48 electrons, and the two across it 1.80 each on average; O2's p orbital along the axis of Vzz holds 1.47 electrons, and the two across it 1.80 each on average; O4's p orbital along the axis of Vzz holds 1.35 electrons, and the two across it 1.81 each on average. These counts move charge from anions to cations, so they compare only between sites with like neighbours, and to about 0.03 electron. In our tests such counts followed large changes of a gradient, but not always those of about 10%.", "Where the asymmetry is near 1, Vzz's sign and axis say little.", "The remaining notes are on the crystal's structure and ground state.", "Its volume ends 6% smaller than in the measured structure from which it began. The calculation leaves out thermal and zero-point expansion."]}, "run_times": {"this_property": ["r²SCAN+rVV10 single point with electric field gradients (48 atoms, 96 k-points): 17 s on 16 vCPUs (AMD EPYC).", "r²SCAN+rVV10 single point (48 atoms, 96 k-points): 38 s on 16 vCPUs (AMD EPYC).", "Together these used 15 vCPU-minutes."]}}